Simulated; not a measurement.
{"formula": "Ni5(PO4)2(P2O7)2", "space_group": "P2_1/c", "property": "magnetic ground state among collinear orders", "method": {"name": "r²SCAN+U (U = 2.4 eV on Ni)", "program": "dft", "known_error": "On oxides and halides with a U in our tests, it told rightly whether a magnet has a net moment or is an antiferromagnet in 158 of 184, missed measured ordered moments by 0.3 μB on average, and gave an order to 10 of 11 that really have none. Its competing phases and elements may have used any of our builds. Put on one zero, their energies agreed within 0.13 meV per atom in nine of ten, but about one magnetic run in fifty ended in another state."}, "notes": ["The moments are spins alone, and a site's is that within a sphere whose radius is about 0.4 of its atom's shortest bond.", "A label such as Ni1 counts that element's sites, in the structure's order.", "Moments that are too large can reverse the polarisation's sign, as they do in iron."], "caution": "Some of these results are doubtful; see the notes after them.", "structure": {"cell": {"a": 12.476, "b": 6.579, "c": 10.266, "beta": 105.57}, "sites": [["Ni", "2a", 0, 0, 0], ["Ni", "4e", 0.1339, 0.2499, 0.2897], ["Ni", "4e", 0.3235, 0.009, 0.805], ["P", "4e", 0.085, 0.7381, 0.7753], ["P", "4e", 0.251, 0.1049, 0.0768], ["P", "4e", 0.4165, 0.7034, 0.5943], ["O", "4e", 0.0047, 0.2139, 0.1437], ["O", "4e", 0.0093, 0.2101, 0.8636], ["O", "4e", 0.1498, 0.5503, 0.8264], ["O", "4e", 0.1563, 0.578, 0.2671], ["O", "4e", 0.1608, 0.5527, 0.5547], ["O", "4e", 0.2394, 0.2336, 0.679], ["O", "4e", 0.2621, 0.1969, 0.9432], ["O", "4e", 0.3679, 0.4993, 0.6428], ["O", "4e", 0.3762, 0.6177, 0.1577], ["O", "4e", 0.3812, 0.7072, 0.4402], ["O", "4e", 0.4581, 0.1827, 0.8617]], "relaxed_in": "r²SCAN+U (U = 2.4 eV on Ni)", "starting_structure": "a calculated one from the Alexandria database"}, "values": {"magnetic_order": "ferromagnetic", "kind_of_order_is_decided_in_this_method": false, "net_moment_μB_per_formula_unit": 9.76, "magnetisation_T": 0.28, "site_moments_μB": {"Ni1": 1.53, "Ni2": 1.29, "Ni3": 1.82, "O1": -0.09, "O2": -0.08, "O4": 0.05, "O9": 0.18, "O10": 0.27, "O11": 0.29}, "spin_polarisation_at_fermi_level_percent": -20, "list_of_orders": [{"order": "parallel spins", "energy_meV_per_magnetic_atom": 0}, {"order": "spins opposed in all of the Ni2–Ni3 pairs at 2.82 Å and none of the Ni1–Ni2 pairs at 3.42 Å", "energy_meV_per_magnetic_atom": 0.0}, {"order": "spins opposed in half of the Ni2–Ni3 pairs at 2.82 Å and none of the Ni1–Ni2 pairs at 3.42 Å", "energy_meV_per_magnetic_atom": 8.6}]}, "ground_state": {"method": "r²SCAN+U", "program": "dft", "energy_above_hull_meV_per_atom": 103}, "notes_on_the_results": {"notes": ["By their coarse meshes of k-points, the list's energies can be several meV off.", "The polarisation is averaged over about 0.1 eV, and is negative since it favours the minority spin.", "The magnetic order is undecided, since the lowest states are too close to rank with confidence. One of them has a net moment of 2.0 μB per formula unit, and the values are for another.", "This is the lowest state found from 75 collinear starts. The list's distances and energies, per Ni, are from rougher runs with fewer k-points, on the structure relaxed from parallel spins. With the full k-points, and relaxed only where that promised a gain, the best other state lies within 0.1 meV per Ni of it. The list leaves out further states, from +9.6 up.", "The electrons with a U may settle in several states, and this is the lowest that a search found in this cell.", "It isn't a half-metal: the minority spin has a gap of 0.37 eV, but the bands that touch have opposite spins.", "The crystal comes out as a metal with its U, which suits insulators: a U favours moments, and an order of charges or orbitals that would open a gap can be missed."]}}